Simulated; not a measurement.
{"film": "amorphous Ga–Zn oxide (Ga:Zn = 1:1)", "defect": "one added H", "method": "Plane-wave PAW DFT in VASP 6.6.1, with the potentials In_d, Ga_d_GW, Zn, O and H, at 450 eV, in a periodic amorphous cell of about 72 metal atoms, made self-consistent at the one k-point (¼, ¼, ¼). Each run begins with a rough one in PBEsol, which in a charged cell gives a BRMIX warning, as it starts from neutral atoms. Every run is a single point at a structure that r²SCAN relaxed in our DFT code, in a cell that a learned potential had quenched. A defect's structure is a minimum from a search about one site. It needn't be the lowest there, nor its charge the stable one. The cell has one defect for about 100 O, and a uniform background cancels any charge. Its O are matched to the perfect film's by the least movement, which also names any vacant site, and a distance from the defect is from the nearest of that site and its H. r²SCAN and LAK are meta-GGAs, and HSE06 is a screened hybrid. A quadrupole coupling, as NMR sees it, is C_Q = eQV_zz/h, where V_zz is the largest principal value in size of the electric field gradient at the nucleus, with the atoms at rest and no spin. η is that tensor's asymmetry, from 0 to 1, and near 1 the sign of C_Q means little. Q is 2.85783 for ²H, −25.58 for ¹⁷O, 772 for ¹¹⁵In, 107 for ⁷¹Ga and 122 for ⁶⁷Zn, in mb (Pyykkö, Mol. Phys. 116, 1328, 2018), the last good to 8%. The cores are frozen, so their polarisation is left out. The atoms described are any H, any hydroxyl's O, the nearest metal to any H on metal and, where electrons are trapped, the nearby metal or pair of metals whose spheres gain most s electrons in r²SCAN. Beside an H, those must also match the metals that hold the electrons in our DFT code. If that leaves no O or no metal, the most changed one is added, which is that within 4 Å whose 1s level the defect moves most, up or down. In, Ga and Zn count as bonded to O within 2.65, 2.35 and 2.5 Å, and to H within 2.45, 2.2 and 2.25, and H to O within 1.3.", "film's_making": "The film is modelled by 8 cubic, periodic and stoichiometric cells of 162 atoms, with no surface and no hydrogen of their own. A learned potential cooled each from a melt, at 10 K/ps from 1,900 to 700 K, at no pressure. r²SCAN relaxed the cells to zero pressure, though a cube keeps a shear stress of about 1 GPa, and aged them: it put a vacancy (neutral, and +2) or a proton at each O, or a hydride beside each metal atom, relaxed, undid that and relaxed again, and kept any form that was over 0.04 eV lower with no O–O or metal–metal bond. A wider search can still find lower ones. A sputtered or ALD film isn't made so, and its structure may differ.", "known_errors": "Against PySCF's r²SCAN with all electrons in 11 small molecules, the gradients at In, Ga and Zn were on average 10 to 12% too small with the usual potentials, and 2 to 4% with semicore ones, which free the next s and p shells. With either they were about 4% too small at O, and 3% too large at H. In four cells of amorphous InGaZnO₄, semicore potentials raised In's by 10%, Ga's by 9% and Zn's by 4%. No value here is corrected for that. In five defects' cells with the usual potentials, a cutoff of 600 eV or four k-points moved an element's in r²SCAN by under 1% on average. No larger cell was tried, and no second code has repeated a film.", "lab_check": "Against seven measured couplings of Zn, Ga and O in crystalline oxides and hydroxides, r²SCAN's median miss was 20%, which misses our bar of 15%, LAK's 20% and HSE06's 18%. r²SCAN's were 20 to 26% too small at three Ga, 43% at the one Zn, and up to 17% too large at three O. With semicore potentials, which we tried afterwards, its median miss was 18%. We found none at In or H, or in a film.", "series": "Quadrupole couplings: added H atoms in amorphous Ga–Zn oxide (Ga:Zn = 1:1)", "cell": {"name": "cell 5, site 101", "atoms_with_no_defect": "Ga36 Zn36 O90", "side_Å": 12.7, "film's_density_g/cm³": 5.17}, "charge": "+1", "hydrogen_is": "a hydroxyl", "atoms_within_4_Å_of_the_defect_or_described_below,_by_their_numbers_in_this_cell,_xyz_in_Å": "H 162: 0.00 0.00 0.00; O 121: -0.64 -0.66 -0.29; Ga 17: -0.59 -2.13 0.86; O 110: 1.69 -0.16 1.83; Zn 60: -0.58 -1.16 -2.23; O 138: 2.68 0.96 -0.82; Ga 30: 3.12 -0.02 0.67; O 108: -0.32 -1.99 2.69; Zn 68: 1.41 1.57 2.62; O 76: 1.20 -1.30 -2.90; O 133: 0.66 -3.36 0.43; O 75: -2.76 -0.34 2.15; O 101: -2.26 2.53 -0.95; Zn 47: 2.51 0.12 -2.54; O 132: -0.95 0.31 -3.58; O 151: -2.39 -2.79 0.65; O 119: 2.13 2.86 1.34; Ga 24: 2.65 2.75 -0.41; O 159: -1.27 -2.97 -2.09; Zn 53: 1.50 -1.69 3.17; Zn 44: -3.64 -1.25 0.72; Zn 67: 2.47 -2.98 0.90", "about_this_form": ["The film doesn't go back once this defect is undone, so its changes include a lasting rearrangement."], "nuclei": [{"nucleus": "²H of atom 162", "is": "a hydroxyl's H", "neighbours_(and_how_many_O_each_metal_has)": "nearest O at 0.966 and 2.50 Å; its O has Ga at 1.87 Å (4 O), Zn at 2.00 Å (4 O)", "C_Q_MHz": {"r²SCAN": 0.301, "LAK": 0.302, "HSE06": 0.302}, "η": {"r²SCAN": 0.06, "LAK": 0.06, "HSE06": 0.06}}, {"nucleus": "¹⁷O of atom 121", "is": "a hydroxyl's O", "neighbours_(and_how_many_O_each_metal_has)": "Ga at 1.87 Å (4 O), Zn at 2.00 Å (4 O); H at 0.966 Å", "from_the_defect_Å": 0.97, "in_the_perfect_film": "Ga at 1.83 Å (4 O), Zn at 1.90 Å (3 O), Zn at 1.96 Å (4 O)", "moved_from_there_Å": 0.24, "in_the_perfect_film_in_r²SCAN": {"C_Q_MHz": -4.94, "η": 0.97}, "C_Q_MHz": {"r²SCAN": 7.09, "LAK": 6.9, "HSE06": 7.19}, "η": {"r²SCAN": 0.9, "LAK": 0.97, "HSE06": 0.88}}, {"nucleus": "⁶⁷Zn of atom 53", "is": "the most changed metal within 4 Å", "neighbours": "O at 1.90, 2.03, 2.04 and 2.05 Å; nearest metal Zn at 2.79 Å", "from_the_defect_Å": 3.89, "in_the_perfect_film": "O at 1.86, 1.94 and 1.99 Å; nearest metal Zn at 2.90 Å", "moved_from_there_Å": 0.14, "in_the_perfect_film_in_r²SCAN": {"C_Q_MHz": 40.6, "η": 0.84}, "C_Q_MHz": {"r²SCAN": -24.8, "LAK": -25.0, "HSE06": -26.0}, "η": {"r²SCAN": 0.94, "LAK": 0.95, "HSE06": 0.88}}], "other_atoms_within_4_Å": {"columns": "the atom (and its neighbours), its distance from the defect in Å, C_Q in MHz in the perfect film in r²SCAN, the same here in r²SCAN, LAK and HSE06, and η here in r²SCAN", "rows": ["Ga 17 (4 O) 2.37 -21.3 16.5 16.4 17.2 0.39", "O 110 (GaZn2) 2.50 4.52 3.97 3.71 4.07 0.57", "Zn 60 (4 O) 2.58 22.1 -12.7 -13.0 -13.4 0.66", "O 138 (Ga2Zn) 2.96 5.36 5.18 4.71 5.41 0.07", "Ga 30 (4 O) 3.20 -11.1 -9.2 -9.2 -9.5 0.97", "O 108 (GaZn2) 3.36 4.73 4.39 4.08 4.57 0.72", "Zn 68 (4 O) 3.36 21.3 20.3 20.7 20.9 0.55", "O 76 (GaZn2) 3.39 4.24 3.96 3.63 4.14 0.85", "O 133 (GaZn2) 3.45 4.91 4.26 4.00 4.40 0.52", "O 75 (GaZn2) 3.52 3.96 4.64 4.24 4.82 0.11", "O 101 (Ga2Zn) 3.53 5.97 4.20 3.97 4.30 0.82", "Zn 47 (4 O) 3.57 23.9 21.6 22.0 21.9 0.56", "O 132 (Ga2Zn) 3.72 5.69 5.43 5.09 5.59 0.25", "O 151 (Ga2Zn2) 3.73 2.70 3.13 3.05 3.22 0.20", "O 119 (GaZn2) 3.81 5.31 5.14 4.83 5.28 0.64", "Ga 24 (4 O) 3.84 8.2 5.6 5.6 5.9 0.90", "O 159 (GaZn2) 3.85 4.46 4.86 4.56 5.01 0.34", "Zn 44 (4 O) 3.91 20.2 -20.3 -20.4 -21.1 0.45", "Zn 67 (4 O) 3.97 26.1 21.1 21.4 21.4 0.39"]}, "run_times": ["r²SCAN ground state, with core levels and field gradients, in VASP, 2 runs (162 to 163 atoms): 775 to 818 s each on 16 vCPUs (AMD EPYC).", "LAK ground state, with core levels and field gradients, in VASP (163 atoms): 603 s on 16 vCPUs (AMD EPYC).", "HSE06 ground state, with core levels and field gradients, in VASP (163 atoms): 2,596 s on 16 vCPUs (AMD EPYC)."]}